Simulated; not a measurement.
{"formula": "TiRh8Sn2", "space_group": "Immm", "property": "relaxed structure and formation energy", "method": {"name": "r²SCAN", "program": "dft", "known_error": "On alloys and other crystals with few anions or none in our tests, it missed measured formation enthalpies by 0.05 eV per atom and volumes by 1.5% on average. Its competing phases and elements may have used any of our builds. Put on one zero, their energies agreed within 0.13 meV per atom in nine of ten, but about one magnetic run in fifty ended in another state."}, "notes": ["A learned potential took the relaxation's first steps, and DFT finished it. No distortion of lower symmetry was looked for, except any that an order of spins or orbitals brings, so the crystal may be unstable against one.", "The values with spin–orbit coupling rest on a further run, with no atom moved. All the others leave it out.", "The hull is built from a list of measured and predicted phases of these elements, in the same method. Most of those were relaxed by a learned potential and then loosely by DFT, which in a few left the potential's cell as it was.", "In our tests the cohesive energies of 22 transition metals missed by 0.4 eV per atom on average, and a compound carries its elements' errors in proportion.", "The states at the Fermi level are averaged over about 0.1 eV.", "A label such as Rh1 counts that element's sites, in the structure's order.", "The formation energy is relative to ω-Ti (lower in r²SCAN than its usual form), fcc Rh and grey Sn.", "Our list of phases has no other structure of this formula, so none was compared.", "r²SCAN puts grey tin, the reference for Sn, about 0.1 eV per atom too far below white tin, the metal (against the real difference in Mehl et al., arXiv:2010.07168). So a metal's formation energy can be about 0.1 eV too high for each Sn atom, as our fit to measured intermetallics also finds, with a wide scatter. That changes its energy above the hull only where elemental Sn is a competing phase."], "values": {"formation_energy_eV_per_atom": -0.374, "energy_above_hull_meV_per_atom": 79, "cohesive_energy_eV_per_atom": 5.35, "band_gap_eV": 0.0, "states_at_fermi_level_per_eV_per_atom": 0.5, "unenhanced_sommerfeld_coefficient_mJ_per_K2_per_mol_of_atoms": 1.18, "density_g_per_cm3": 10.69, "volume_Å3_per_atom": 15.66, "magnetic_order": "none", "formation_energy_with_spin_orbit_eV_per_atom": -0.371, "band_gap_with_spin_orbit_eV": 0.0, "states_at_fermi_level_with_spin_orbit_per_eV_per_atom": 0.51, "dimensions_of_bonding": 3, "is_polar": false, "nearest_neighbours_Å": {"Ti–Rh": 2.62, "Rh–Rh": 2.63, "Rh–Sn": 2.71}, "neighbours": {"Ti": "12 Rh (4 at 2.62, 4 at 2.71 and 4 at 2.74 Å) [cuboctahedron]", "Rh1": "2 Ti at 2.62 Å, 6 Rh (2 at 2.63 and 4 at 2.76 Å) and 2 Sn at 2.71 Å", "Rh2": "8 Rh (2 at 2.63, 4 at 2.67 and 2 at 2.76 Å), 2 Ti at 2.74 Å and 2 Sn at 2.88 Å [cuboctahedron]", "Rh3": "7 Rh (2 at 2.67, 2 at 2.71 and 3 at 2.76 Å), 1 Ti at 2.71 Å and 3 Sn (2 at 2.76 and 1 at 2.80 Å)", "Sn": "10 Rh at 2.71 to 2.88 Å"}, "shortest_distances_of_other_pairs_Å": {"Sn–Sn": 3.55, "Ti–Ti": 3.85}, "lowest_mixture_of_other_formulas": [{"formula": "Ti2Rh9Sn", "space_group": "P4/mmm", "share_of_atoms": 0.545, "formation_energy_eV_per_atom": -0.547, "structure_is_by_analogy": true}, {"formula": "Rh2Sn", "space_group": "Pnma", "share_of_atoms": 0.273, "formation_energy_eV_per_atom": -0.373, "structure_is_from": "the Materials Project"}, {"formula": "Rh3Sn", "space_group": "I4/mmm", "share_of_atoms": 0.182, "formation_energy_eV_per_atom": -0.289, "structure_is_from": "our own calculations"}], "energy_above_that_mixture_meV_per_atom": 79}, "structure": {"cell": {"a": 3.849, "b": 7.637, "c": 11.718}, "sites": [["Ti", "2a", 0, 0, 0], ["Rh", "4h", 0, 0.2674, 0.5], ["Rh", "4j", 0.5, 0, 0.1659], ["Rh", "8l", 0, 0.2418, 0.1689], ["Sn", "4i", 0, 0, 0.3486]], "relaxed_in": "r²SCAN", "before_relaxation": {"source": "a calculated one from the Alexandria database", "space_group": "Immm", "cell": {"a": 3.886, "b": 7.716, "c": 11.806}, "sites": [["Ti", "2a", 0, 0, 0], ["Rh", "4h", 0, 0.2666, 0.5], ["Rh", "4j", 0.5, 0, 0.1653], ["Rh", "8l", 0, 0.2426, 0.1682], ["Sn", "4i", 0, 0, 0.3479]]}}, "notes_on_the_results": {"notes": ["No lower state came from starting with parallel spins."]}, "run_times": {"relaxation_and_ground_state": ["The learned potential PET-MAD, first guess at the structure, which DFT may not use (11 atoms): 9 s on 4 vCPUs (AMD EPYC).", "r²SCAN single point, 5 runs (11 atoms): from 15 s (189 k-points, light settings) to 30 s (189 k-points, spin-polarised, light settings) on 4 vCPUs (Intel Xeon), summing to 1.8 min.", "r²SCAN relaxation (11 atoms, 288 k-points, 5 steps): 14 s on 16 vCPUs (Intel Xeon).", "r²SCAN single point with band energies (11 atoms, 288 k-points, bands at 192 k-points): 9 s on 16 vCPUs (AMD EPYC).", "r²SCAN single point with density of states (11 atoms, 128 k-points, 1,024-point k-mesh for the density of states): 13 s on 16 vCPUs (Intel Xeon).", "r²SCAN+SOC single point with density of states (11 atoms, 128 k-points, 1,024-point k-mesh for the density of states): 55 s on 16 vCPUs (Intel Xeon).", "Together these used 32 vCPU-minutes."]}}